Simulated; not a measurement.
{"formula": "ThPtSn", "space_group": "F-43m", "property": "electronic permittivity and Born charges", "method": {"name": "HSE06 perturbation theory, with the ions held, on the structure from r²SCAN", "program": "dft", "known_error": "In our tests of HSE06 on 19 crystals without moments, the electronic permittivity was typically 2% from the measured one, and at worst 35% too low."}, "notes": ["The indices and the reflectance, at normal incidence, hold well below the gap and above the vibrations, and the polarisability is by Clausius and Mossotti's relation.", "The structure's stability wasn't tested in HSE06.", "The values leave out spin–orbit coupling.", "The remaining notes are on the crystal's structure and ground state.", "In an intermetallic compound, boride, carbide or silicide of a transition metal, the gap in r²SCAN can be too wide as well as too narrow.", "With spin–orbit coupling a gap in r²SCAN is usually too narrow, so it needn't be nearer the real one than the gap without."], "caution": "Some of these results are doubtful; see the notes after them.", "values": {"electronic_permittivity": 19.2, "refractive_index": 4.38, "principal_refractive_indices": [4.384, 4.384, 4.384], "birefringence": 0.0, "reflectance_below_the_gap": 0.395, "electronic_polarisability_Å3_per_formula_unit": 16.1, "electronic_permittivity_tensor": [[19.2, 0, 0], [0, 19.2, 0], [0, 0, 19.2]], "born_charges_e": [{"site": "Th", "mean": 2.25}, {"site": "Pt", "mean": -2.67}, {"site": "Sn", "mean": 0.42}]}, "structure": {"cell": {"a": 6.797}, "sites": [["Th", "4a", 0, 0, 0], ["Pt", "4c", 0.25, 0.25, 0.25], ["Sn", "4b", 0.5, 0.5, 0.5]], "relaxed_in": "r²SCAN", "starting_structure": "a calculated one from the Materials Project"}, "ground_state": {"method": "r²SCAN", "program": "dft", "energy_above_hull_meV_per_atom": 0, "magnetic_order": "none"}, "notes_on_the_results": {"notes": ["Where the gap without exact exchange is narrow or closed, as it is here, HSE06's electronic permittivity can be far off."]}, "run_times": {"this_property": ["HSE06 single point (3 atoms, 5×5×5 k-mesh): 6 s on 16 vCPUs (AMD EPYC).", "HSE06 DFPT permittivity and Born charges with their ground state (3 atoms, 5×5×5 k-mesh, 8×8×8 non-uniform k-mesh for the field's response in a reduced basis, 3×3×3 k-mesh for the exact exchange in that response): 2.0 min on 16 vCPUs (AMD EPYC).", "Together these used 34 vCPU-minutes."]}}